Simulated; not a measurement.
{"formula": "Cr3C2", "space_group": "Cmcm", "property": "Raman spectrum", "method": {"name": "harmonic modes at Γ, from force constants by displacements in r²SCAN", "program": "The DFT code, with our own scripts for the modes and their symmetries", "known_error": "In our tests on 8 metals, half of 23 measured Raman lines were met within 2.1%, but three were 13 to 15% off."}, "notes": ["Only a few kinds of bond are examined in naming a mode's motion, so it may also stretch others.", "The lines' areas aren't calculated.", "Scattering by magnons is left out.", "The k-points can move a metal's low modes far: in our tests a denser mesh raised one by half in one metal, and made a large imaginary one real in another.", "The remaining notes are on the crystal's structure and ground state.", "A real form can lie above another if it is made at high pressure or temperature. DFT can also misrank two forms, as r²SCAN puts rutile above anatase, and hcp Co above bcc.", "r²SCAN puts the magnetic metals Cr, Fe and Co too low in energy beside many of their compounds, so one that has been made can seem unstable, most of all where that element is among its competing phases.", "r²SCAN can give a metal moments that are too large, or that the real one lacks, and can choose the wrong order."], "caution": "Some of these results are doubtful; see the notes after them.", "values": {"lines_allowed_by_symmetry": 12, "strongest_line_cm-1": null, "strongest_line_percent_of_area": null, "strongest_line_efficiency_1e-9_per_cm_per_sr": null, "total_efficiency_1e-9_per_cm_per_sr": null, "lines": [{"frequency_cm-1": 173, "symmetry": "B3g", "kinetic_energy_and_motion": "Cr 97%"}, {"frequency_cm-1": 215, "symmetry": "B1g", "kinetic_energy_and_motion": "Cr 98%"}, {"frequency_cm-1": 228, "symmetry": "B1g", "kinetic_energy_and_motion": "Cr 93%"}, {"frequency_cm-1": 230, "symmetry": "Ag", "kinetic_energy_and_motion": "Cr 91%"}, {"frequency_cm-1": 249, "symmetry": "B2g", "kinetic_energy_and_motion": "Cr 100%"}, {"frequency_cm-1": 296, "symmetry": "B3g", "kinetic_energy_and_motion": "Cr 52%, C 48%"}, {"frequency_cm-1": 306, "symmetry": "Ag", "kinetic_energy_and_motion": "Cr 100%"}, {"frequency_cm-1": 331, "symmetry": "B3g", "kinetic_energy_and_motion": "Cr 62%, C 38%"}, {"frequency_cm-1": 353, "symmetry": "B3g", "kinetic_energy_and_motion": "Cr 90%"}, {"frequency_cm-1": 391, "symmetry": "Ag", "kinetic_energy_and_motion": "Cr 97%"}, {"frequency_cm-1": 577, "symmetry": "Ag", "kinetic_energy_and_motion": "C 88%; stretches Cr–C"}, {"frequency_cm-1": 619, "symmetry": "B1g", "kinetic_energy_and_motion": "C 91%; stretches Cr–C"}], "optical_modes_by_where_symmetry_allows_them": {"Raman": "4Ag + 3B1g + B2g + 4B3g", "infrared": "5B1u + 5B2u + 3B3u", "neither Raman nor infrared": "2Au"}}, "structure": {"cell": {"a": 2.823, "b": 9.227, "c": 7.023}, "sites": [["Cr", "4c", 0, 0.102, 0.25], ["Cr", "8f", 0, 0.36, 0.0694], ["C", "4a", 0, 0, 0], ["C", "4c", 0, 0.7457, 0.25]], "relaxed_in": "r²SCAN", "starting_structure": "a calculated one from the Materials Project"}, "ground_state": {"method": "r²SCAN", "program": "dft", "energy_above_hull_meV_per_atom": 27, "magnetic_order": "antiferromagnetic"}, "notes_on_the_results": {"notes": ["In r²SCAN the crystal has no gap, so any laser would be in resonance.", "Its stability wasn't tested further by a spectrum from frozen waves.", "The remaining notes are on the crystal's structure and ground state.", "The crystal lies 27 meV per atom above another structure of this formula, a measured one (COD 9009906) in space group Pnma."]}, "run_times": {"this_property": ["r²SCAN finite-difference Γ-point phonons with their ground state (20 atoms, 480 k-points, spin-polarised): 53 min on 16 vCPUs (AMD EPYC)."]}}